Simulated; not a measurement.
{"formula": "Cu3CdTi4O12", "space_group": "Im-3", "property": "altermagnetism and spin splitting", "method": {"name": "r²SCAN+U (U = 3 eV on Cu and 1.4 eV on Ti)", "program": "dft", "known_error": "Its classing of a given order agreed with a second analysis for all 137 antiferromagnets in our tests, so it is as sure as the calculated order and structure."}, "notes": ["In the calculated order, spins are opposed in all of the Cu–Cu pairs at 3.70 Å and in none at 5.23 Å. The real crystal's pattern can be another.", "The remaining notes are on the crystal's structure and ground state.", "In our tests on ten oxides and oxychlorides of divalent Cu, the gap in r²SCAN with a U missed measured ones by 0.4 eV on average, and was from 1.0 too narrow to 0.4 too wide.", "r²SCAN+U can choose the wrong magnetic order, or give one to a crystal that really has none."], "structure": {"cell": {"a": 7.397}, "sites": [["Cu", "6b", 0, 0.5, 0.5], ["Cd", "2a", 0, 0, 0], ["Ti", "8c", 0.25, 0.25, 0.25], ["O", "24g", 0, 0.179, 0.3042]], "relaxed_in": "r²SCAN+U (U = 3 eV on Cu and 1.4 eV on Ti)", "starting_structure": "a measured one from the Crystallography Open Database"}, "values": {"is_altermagnet": false, "largest_spin_moment_within_a_sphere_μB": 0.69}, "ground_state": {"method": "r²SCAN+U", "program": "dft", "energy_above_hull_meV_per_atom": 25, "magnetic_order": "antiferromagnetic"}, "notes_on_the_results": {"notes": ["It isn't an altermagnet, since a translation takes one spin's atoms to the other's, which makes the two spins' bands the same at every k-point. None of the orders that were searched is one."]}}